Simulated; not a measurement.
{"formula": "V6FeNi", "space_group": "Pm-3", "property": "magnetic ordering temperature, exchange couplings and magnons", "method": {"name": "r²SCAN linear response, with a classical Monte Carlo", "program": "The DFT code and UppASD 6.0.2"}, "notes": ["The spins are turned slightly, with all the electrons free to relax, and the energy is mapped on E = −Σ J e·e over pairs of unit vectors, so a positive J favours parallel spins.", "The model leaves out anisotropy, which can hold a collinear order against a small gain.", "The Curie–Weiss temperature is much rougher than an ordering temperature, and can have the wrong sign where couplings compete.", "A coupling's neighbours are the number of such pairs that an atom of its first site has, on average.", "The remaining notes are on the crystal's structure and ground state.", "r²SCAN can give a metal moments that are too large, or that the real one lacks, and can choose the wrong order."], "caution": "Some of these results are doubtful; see the notes after them.", "structure": {"cell": {"a": 4.635}, "sites": [["V", "6f", 0.2485, 0, 0.5], ["Fe", "1a", 0, 0, 0], ["Ni", "1b", 0.5, 0.5, 0.5]], "relaxed_in": "r²SCAN", "starting_structure": "a calculated one from the Materials Project"}, "values": {"neel_temperature_K": null, "mean_field_temperature_K": null, "curie_weiss_temperature_K": 97, "model_keeps_the_order": false, "magnon_bandwidth_meV": null, "mean_spins_by_hirshfeld_partitioning_μB": {"Fe": 1.43}, "chief_couplings": [{"pair": "Fe–Fe", "distance_Å": 4.64, "neighbours": 6, "spins": "opposed", "J_meV": -3.09}, {"pair": "Fe–Fe", "distance_Å": 6.56, "neighbours": 12, "spins": "parallel", "J_meV": 1.44}, {"pair": "Fe–Fe", "distance_Å": 8.03, "neighbours": 8, "spins": "opposed", "J_meV": 1.33}, {"pair": "Fe–Fe", "distance_Å": 9.27, "neighbours": 6, "spins": "parallel", "J_meV": 0.65}, {"pair": "Fe–Fe", "distance_Å": 10.36, "neighbours": 12, "spins": "opposed", "J_meV": 0.34}, {"pair": "Fe–Fe", "distance_Å": 10.36, "neighbours": 12, "spins": "opposed", "J_meV": 0.14}, {"pair": "Fe–Fe", "distance_Å": 13.11, "neighbours": 12, "spins": "parallel", "J_meV": 0.23}, {"pair": "Fe–Fe", "distance_Å": 13.91, "neighbours": 24, "spins": "opposed", "J_meV": 0.14}, {"pair": "Fe–Fe", "distance_Å": 13.91, "neighbours": 6, "spins": "opposed", "J_meV": -0.04}]}, "ground_state": {"method": "r²SCAN", "program": "dft", "energy_above_hull_meV_per_atom": 0, "magnetic_order": "antiferromagnetic"}, "notes_on_the_results": {"notes": ["With all its spins parallel, the crystal lies 8.9 meV per spin above this order in r²SCAN, which is far more than in the model. So its spins don't follow the model, and none of these values can be relied on.", "In this calculation it is a metal. The spins of Fe are given the atoms' own moments, by Hirshfeld's partitioning, since the DFT code's figure for the moment that turns with each is much smaller, or of the other sign. The magnons depend on that choice, and are rough.", "All of one atom's couplings add up to: Fe +22.7 meV. In such a sum each counts as positive where it favours this order. The model fades them out between 12 and 24 Å, and each sum is of the faded ones, though the chief couplings are given whole. In the model, parallel spins lie 1.2 meV per spin below this order, with the structure held.", "Cooled in UppASD, the model ends in another collinear order, 1.2 meV per spin below this order. That gain is 9.8% of the cooled state's energy. In that state the Fe–Fe pairs at 4.64 Å that are opposed in this order have a mean cosine of +1.00, and the Fe–Fe pairs at 8.03 Å that are opposed in this order have a mean cosine of +1.00.", "In a classical Monte Carlo (UppASD) the cooled state orders at 66 K, against 97 K in mean field. Since that state isn't the collinear order that was calculated, neither of its temperatures is given as a value. Couplings from small turns may not hold so far from the calculated order, so they suggest only that turning some spins would lower it.", "The response is on a k-mesh of 432 points, with a smearing of 0.1 eV.", "A metal's distant couplings converge slowly. In our test on 142 metals of up to 16 atoms, by the force theorem, a k-mesh 1.5 times as fine, with the couplings faded out by 36 Å, changed the mean-field temperature by a median 1%. It changed those stiffnesses and magnon speeds that we would give as values by a median 3%, and one in ten by over 14%, and it reversed the order's stability against small turns in 9 of the metals."]}, "run_times": {"this_property": ["r²SCAN single point (16 atoms, 4×4×4 k-mesh, spin-polarised, light settings): 15 s on 4 vCPUs (AMD EPYC).", "r²SCAN single point with exchange couplings (16 atoms, 432 k-points, spin-polarised): 16 min on 16 vCPUs (Intel Xeon).", "UppASD, classical Heisenberg Monte Carlo temperature scan with the model's ground state (2 spins and 586 couplings per cell, supercells of some thousands of spins): 5.7 min on 2 vCPUs (AMD EPYC).", "Together these used 4.3 vCPU-hours."]}}